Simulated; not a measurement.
{"material": "Ta6S", "space_group": "P-1 (2)", "method": "Plane-wave PAW DFT in our DFT code, on a perfect, fully ordered crystal, which may really be disordered, or stable only at another pressure or temperature. The main method, r²SCAN, relaxed it at 0 K within its space group, and searched its primitive cell for a lower electronic or magnetic state. Its Fermi surface is in r²SCAN, PBEsol, LAK (the meta-GGA of Lebeda, Aschebrock and Kümmel), HSE06 and r²SCAN with spin–orbit coupling, all from that structure and any moments, with no further search. Spin–orbit coupling is left out unless it's named. The interpolated bands were cut into sheets at a row of energies, for a thermal mean at 295 K, and Chambers's formula was summed over the electrons' semiclassical orbits on them, without magnetic breakdown. Except in any section on phonons, the scattering isn't calculated. Every state is assumed to have either the same mean free path λ or the same relaxation time, whose size then cancels from the weak-field Hall coefficient. In r²SCAN, PBEsol, LAK, HSE06 and r²SCAN with spin–orbit coupling the sheets are the program's coarser ones, since the run with the usual ones failed. The Hall tensors for assumed scattering in r²SCAN, PBEsol, LAK, HSE06 and r²SCAN with spin–orbit coupling, at 295 K, and any bands' parts of them, come instead from further runs, in which our own code summed the weak-field limit of Chambers's formula over the sheets' triangles, with no orbits. Those sheets were cut at the usual accuracy.", "definitions": "The Hall tensor R is that of E = (R B) × J, and is negative for electrons. Its mean is a third of its trace. The Hall density is 1/|eR|, from that mean, and counts the carriers only for a single round pocket. ρλ is the resistivity times an equal path, and its mean is that of the mean conductivity. The Hall mobility is the size of the mean R over the mean resistivity, so in an anisotropic metal it mixes directions. It's left out where the anisotropy is extreme, or puts it above the mobility for every choice of axes. The ballistic conductance is per area of the named plane. x lies along a, y in the plane of a and b, and z at right angles to both.", "tests": "Our tests, as shares of a Hall tensor's largest component (or of 0.5e-10 m³/C, if that is more), for assumed scattering: in the main method, finer meshes and sheets moved about 4,000 metals' tensors at 0 K by a median 0.3%, about one in 100 by over 10%, and the worst by 56%. Our own sum over the triangles stands in for the orbits where the usual sheets failed, where ρλ differs over tenfold between directions, or where the tensors at 0 and 295 K lie very far apart. In PBEsol, VASP with BoltzTraP2 repeated 131 cells of up to 8 atoms within a median 2.5% for equal paths and 5% for equal times, though a tenth were over about 20% off, and the worst 73%. The finer settings moved the mean transverse magnetoresistance at 100 T nm by a median 0.3% of itself and up to 20%, where it's over 0.001%. HSE06's k-mesh is twice as coarse as the others', and neither it nor the phonons' meshes were tested.", "lab_check": "Our Hall coefficients missed their lab check, which was fixed beforehand for equal paths. In 15 nonmagnetic compounds at room temperature, two of them silicides and none an aluminide, the main method's differed from the measured ones by a median 59%, with one sign wrong, and 5 of 14 elements' signs were wrong too. For equal times the compounds' differed by 57%, with no sign wrong. With the phonons' own scattering they differed by 39%, with no sign wrong, in the 14 that gave a value. Most of the measurements are of films or were read off figures, and three doubtful ones were left out. Other studies of three of our worst misses, which we looked for only afterwards, differ from those used by up to tenfold and lie nearer to ours, so these figures may overstate our errors up to twofold.", "series": ["The S–Ta system: Hall coefficients"], "doubts": ["Some of these results are doubtful; see the notes after them."], "with_the_phonons'_scattering": "Its phonons weren't calculated, so its stability is unchecked too.", "Hall_coefficient_at_295_K_for_assumed_scattering_1e-10_m3_C": {"r²SCAN": {"equal_mean_free_paths": {"xx": 2.04, "xy": 0.62, "xz": 0.083, "yx": 0.346, "yy": 1.37, "yz": 1.71, "zx": -0.219, "zy": 2.35, "zz": 5.75, "mean": 3.05}, "equal_relaxation_times": {"xx": -11.5, "xy": 1.64, "xz": -0.794, "yx": 1.61, "yy": -3.6, "yz": 2.76, "zx": -1.88, "zy": 3.15, "zz": -0.537, "mean": -5.2}}, "PBEsol": {"equal_mean_free_paths": {"xx": -1.78, "xy": -0.57, "xz": 1.43, "yx": -0.744, "yy": -1.31, "yz": 1.85, "zx": 0.851, "zy": 2.25, "zz": 4.59, "mean": 0.501}, "equal_relaxation_times": {"xx": -9.76, "xy": -0.222, "xz": 1.14, "yx": -0.567, "yy": -4.17, "yz": 2.73, "zx": 0.044, "zy": 3.0, "zz": 1.41, "mean": -4.17}}, "LAK": {"equal_mean_free_paths": {"xx": 1.46, "xy": 1.21, "xz": 0.74, "yx": 0.866, "yy": 3.37, "yz": 1.15, "zx": 0.186, "zy": 1.41, "zz": 4.23, "mean": 3.02}, "equal_relaxation_times": {"xx": -14.3, "xy": 3.67, "xz": -1.92, "yx": 3.63, "yy": -4.72, "yz": 3.69, "zx": -2.84, "zy": 3.72, "zz": -5.1, "mean": -8.04}}, "HSE06": {"equal_mean_free_paths": {"xx": 4.87, "xy": 1.54, "xz": 1.19, "yx": 0.471, "yy": 3.48, "yz": 2.56, "zx": 1.06, "zy": 2.67, "zz": 3.7, "mean": 4.01}, "equal_relaxation_times": {"xx": -11.8, "xy": 4.91, "xz": -2.52, "yx": 3.4, "yy": -6.77, "yz": 5.69, "zx": -2.5, "zy": 5.74, "zz": -7.0, "mean": -8.51}}, "r²SCAN with spin–orbit coupling": {"equal_mean_free_paths": {"xx": 3.17, "xy": -0.168, "xz": 0.85, "yx": -0.439, "yy": 2.62, "yz": 1.61, "zx": 0.56, "zy": 1.93, "zz": 6.15, "mean": 3.98}, "equal_relaxation_times": {"xx": -13.3, "xy": 0.624, "xz": 0.664, "yx": 0.939, "yy": -5.46, "yz": 1.92, "zx": -1.03, "zy": 2.39, "zz": -1.16, "mean": -6.63}}}, "its_mean_for_equal_paths": {"sign": "All 5 methods with a value have it positive, though they share that assumption.", "range_across_methods_1e-10_m3_C": 3.51, "as_percent_of_their_mean_size": 120.0, "equal_times_give_the_opposite_sign_in": ["r²SCAN", "PBEsol", "LAK", "HSE06", "r²SCAN with spin–orbit coupling"]}, "by_band_in_r²SCAN_for_equal_paths": {"about": "The bands near the Fermi level, upwards in energy, but for those with next to no part. Two that a screw axis sticks together on a face of the zone count as one.", "bands": [{"percent_of_the_conductivity": 0.3, "part_of_the_mean_Hall_coefficient_1e-10_m3_C": 0.371}, {"percent_of_the_conductivity": 53.2, "part_of_the_mean_Hall_coefficient_1e-10_m3_C": 16.1}, {"percent_of_the_conductivity": 46.4, "part_of_the_mean_Hall_coefficient_1e-10_m3_C": -13.3}, {"percent_of_the_conductivity": 0.1, "part_of_the_mean_Hall_coefficient_1e-10_m3_C": -0.093}]}, "magnetoresistance": {"about": "The rise of the resistivity in a field, in % and to no finer than 0.001, for equal paths. It depends only on the field times the path. A mean is over fields and currents along x, y and z. These values have no lab check.", "transverse_mean": {"r²SCAN": {"100 T nm": 4.1, "1000 T nm": 100.0}, "PBEsol": {"100 T nm": 4.0, "1000 T nm": 98.0}, "LAK": {"100 T nm": 4.2, "1000 T nm": 110.0}, "HSE06": {"100 T nm": 4.3, "1000 T nm": 110.0}, "r²SCAN with spin–orbit coupling": {"100 T nm": 3.2, "1000 T nm": 93.0}}, "longitudinal_mean": {"r²SCAN": {"100 T nm": 2.4, "1000 T nm": 43.0}, "PBEsol": {"100 T nm": 2.3, "1000 T nm": 42.0}, "LAK": {"100 T nm": 2.4, "1000 T nm": 43.0}, "HSE06": {"100 T nm": 2.5, "1000 T nm": 43.0}, "r²SCAN with spin–orbit coupling": {"100 T nm": 1.6, "1000 T nm": 36.0}}, "in_r²SCAN_at_100_T_nm": {"field along x": {"current along x": 2.2, "current along y": 3.7, "current along z": 4.5}, "field along y": {"current along x": 4.4, "current along y": 2.2, "current along z": 4.2}, "field along z": {"current along x": 4.3, "current along y": 3.7, "current along z": 2.8}}}, "Fermi_surface": {"r²SCAN": {"rho_lambda_1e-16_ohm_m2": {"xx": 27.7, "xy": 0.982, "xz": -2.59, "yx": 0.982, "yy": 33.3, "yz": 5.58, "zx": -2.59, "zy": 5.58, "zz": 35.5, "mean": 31.1}, "mean_speed_1e5_m_s": 2.52, "ballistic_conductance_1e15_S_m2": {"(001)": 0.231, "(100)": 0.255, "(010)": 0.215, "(110)": 0.232, "(101)": 0.241, "(011)": 0.21, "(111)": 0.224}}, "PBEsol": {"rho_lambda_1e-16_ohm_m2": {"xx": 26.2, "xy": -0.593, "xz": -1.83, "yx": -0.593, "yy": 29.4, "yz": 3.09, "zx": -1.83, "zy": 3.09, "zz": 31.6, "mean": 28.6}, "mean_speed_1e5_m_s": 2.41, "ballistic_conductance_1e15_S_m2": {"(001)": 0.251, "(100)": 0.278, "(010)": 0.245, "(110)": 0.263, "(101)": 0.264, "(011)": 0.238, "(111)": 0.253}}, "LAK": {"rho_lambda_1e-16_ohm_m2": {"xx": 29.2, "xy": 2.96, "xz": -4.17, "yx": 2.96, "yy": 38.9, "yz": 6.56, "zx": -4.17, "zy": 6.56, "zz": 40.8, "mean": 34.3}, "mean_speed_1e5_m_s": 2.65, "ballistic_conductance_1e15_S_m2": {"(001)": 0.208, "(100)": 0.237, "(010)": 0.187, "(110)": 0.208, "(101)": 0.224, "(011)": 0.186, "(111)": 0.203}}, "HSE06": {"rho_lambda_1e-16_ohm_m2": {"xx": 30.2, "xy": 2.97, "xz": -5.78, "yx": 2.97, "yy": 40.8, "yz": 6.95, "zx": -5.78, "zy": 6.95, "zz": 44.3, "mean": 35.8}, "mean_speed_1e5_m_s": 3.05, "ballistic_conductance_1e15_S_m2": {"(001)": 0.196, "(100)": 0.231, "(010)": 0.178, "(110)": 0.202, "(101)": 0.219, "(011)": 0.175, "(111)": 0.197}}, "r²SCAN with spin–orbit coupling": {"rho_lambda_1e-16_ohm_m2": {"xx": 32.0, "xy": 2.16, "xz": -3.19, "yx": 2.16, "yy": 36.7, "yz": 5.82, "zx": -3.19, "zy": 5.82, "zz": 42.0, "mean": 35.6}, "mean_speed_1e5_m_s": 2.13, "ballistic_conductance_1e15_S_m2": {"(001)": 0.197, "(100)": 0.221, "(010)": 0.19, "(110)": 0.202, "(101)": 0.21, "(011)": 0.183, "(111)": 0.195}}}, "at_0_K": {"Hall_coefficient_1e-10_m3_C": {"r²SCAN": {"equal_mean_free_paths": {"xx": 7.05, "xy": -0.554, "xz": -0.768, "yx": -0.625, "yy": 3.29, "yz": 1.34, "zx": -0.571, "zy": 2.44, "zz": 9.63, "mean": 6.66}, "equal_relaxation_times": {"xx": -7.96, "xy": 0.143, "xz": -2.11, "yx": 0.451, "yy": -2.83, "yz": 3.91, "zx": -2.47, "zy": 4.53, "zz": 2.83, "mean": -2.65}}}, "largest_change_of_a_component_with_finer_meshes_and_sheets_in_r²SCAN": {"equal_mean_free_paths": {"1e-10_m3_C": 0.028, "percent_of_the_largest_component": 0.3}, "equal_relaxation_times": {"1e-10_m3_C": 0.013, "percent_of_the_largest_component": 0.2}}}, "copper_calculated_likewise": {"Hall_coefficient_at_295_K_1e-10_m3_C": {"with_the_phonons'_scattering": {"r²SCAN": -0.399, "PBEsol": -0.389, "RPBE": -0.477}, "equal_mean_free_paths": {"r²SCAN": -0.357, "PBEsol": -0.358, "LAK": -0.35, "HSE06": -0.375}, "equal_relaxation_times": {"r²SCAN": -0.452, "PBEsol": -0.453, "LAK": -0.444, "HSE06": -0.472}}, "transverse_magnetoresistance_at_100_T_nm_percent": {"r²SCAN": 0.027, "PBEsol": 0.027, "LAK": 0.027, "HSE06": 0.028}}, "structure_in_r²SCAN": {"conventional_cell": {"lengths_A": [5.2468, 7.5472, 7.5466], "angles_deg": [113.9, 98.32, 109.04]}, "primitive_vectors_A": [[5.2468, 0.0, 0.0], [-2.4624, 7.1342, 0.0], [-1.0926, -3.611, 6.536]], "fractional_sites": [["Ta", 0.0, 0.0, 0.0], ["Ta", 0.5, 0.0, 0.0], ["Ta", 0.0019, 0.3708, 0.2948], ["Ta", 0.9981, 0.6292, 0.7052], ["Ta", 0.1494, 0.721, 0.15], ["Ta", 0.8506, 0.279, 0.85], ["Ta", 0.2285, 0.064, 0.691], ["Ta", 0.7715, 0.936, 0.309], ["Ta", 0.4406, 0.2264, 0.409], ["Ta", 0.5594, 0.7736, 0.591], ["Ta", 0.4722, 0.4247, 0.1362], ["Ta", 0.5278, 0.5753, 0.8638], ["S", 0.0734, 0.3001, 0.5849], ["S", 0.9266, 0.6999, 0.4151]]}, "notes_on_the_results": {"doubts": ["In HSE06 the program warned of a possible lower state, with a gap or unpaired spins, though true metals can get that warning too. None was searched for.", "The mean Hall coefficient's sign depends on the scattering: r²SCAN's for equal paths is the opposite of that for equal times, and so may be wrong.", "In r²SCAN its bands' parts of the mean Hall coefficient for equal paths nearly cancel, so unequal scattering could change even its sign."]}, "run_times": ["relaxation of the crystal in our DFT code, with no result as it ran out of memory: 1,177 s on 32 vCPUs (Intel Xeon).", "r²SCAN relaxation of the crystal, with a search for lower electronic states, in our DFT code (14 atoms): 139 s on one H100.", "r²SCAN Fermi sheets at 295 K, with their orbits in a magnetic field, in our DFT code, in which at least one calculation stopped for want of memory: 750 s on 16 vCPUs (Intel Xeon).", "r²SCAN Fermi sheets at 295 K, with their orbits in a magnetic field, in our DFT code (14 atoms): 456 s on 16 vCPUs (Intel Xeon).", "r²SCAN Fermi sheets at 0 K, with their orbits in a magnetic field, in our DFT code, 2 runs (14 atoms): 344 to 410 s each on 16 vCPUs (AMD EPYC, Intel Xeon).", "PBEsol Fermi sheets at 295 K, with their orbits in a magnetic field, in our DFT code, in which at least one calculation stopped for want of memory: 232 s on 16 vCPUs (AMD EPYC).", "PBEsol Fermi sheets at 295 K, with their orbits in a magnetic field, in our DFT code (14 atoms): 386 s on 16 vCPUs (Intel Xeon).", "LAK Fermi sheets at 295 K, with their orbits in a magnetic field, in our DFT code, in which at least one calculation stopped for want of memory: 1,028 s on 16 vCPUs (Intel Xeon).", "LAK Fermi sheets at 295 K, with their orbits in a magnetic field, in our DFT code (14 atoms): 402 s on 16 vCPUs (Intel Xeon).", "HSE06 Fermi sheets at 295 K, with their orbits in a magnetic field, in our DFT code, in which at least one calculation stopped for want of memory: 1,146 s on 16 vCPUs (Intel Xeon).", "HSE06 Fermi sheets at 295 K, with their orbits in a magnetic field, in our DFT code (14 atoms): 180 s on 16 vCPUs (AMD EPYC).", "r²SCAN with spin–orbit coupling Fermi sheets at 295 K, with their orbits in a magnetic field, in our DFT code, in which at least one calculation stopped for want of memory, 2 runs: 280 to 337 s each on 16 vCPUs (AMD EPYC, Intel Xeon).", "r²SCAN with spin–orbit coupling Fermi sheets at 295 K, with their orbits in a magnetic field, in our DFT code, in which at least one calculation stopped for want of memory: 357 s on 32 vCPUs (Intel Xeon).", "r²SCAN with spin–orbit coupling Fermi sheets at 295 K, with their orbits in a magnetic field, in our DFT code (14 atoms): 261 s on 32 vCPUs (AMD EPYC).", "r²SCAN Fermi sheets at 295 K, for the sum over their triangles, in our DFT code (14 atoms): 1,042 s on 16 vCPUs (AMD EPYC).", "PBEsol Fermi sheets at 295 K, for the sum over their triangles, in our DFT code (14 atoms): 823 s on 16 vCPUs (AMD EPYC).", "LAK Fermi sheets at 295 K, for the sum over their triangles, in our DFT code, in which at least one calculation stopped for want of memory (14 atoms): 264 s on 16 vCPUs (AMD EPYC).", "LAK Fermi sheets at 295 K, for the sum over their triangles, in our DFT code (14 atoms): 545 s on 32 vCPUs (AMD EPYC).", "HSE06 Fermi sheets at 295 K, for the sum over their triangles, in our DFT code (14 atoms): 4,204 s on 16 vCPUs (Intel Xeon).", "r²SCAN with spin–orbit coupling Fermi sheets at 295 K, for the sum over their triangles, in our DFT code, in which at least one calculation stopped for want of memory: 139 s on 16 vCPUs (AMD EPYC 9755).", "r²SCAN with spin–orbit coupling Fermi sheets at 295 K, for the sum over their triangles, in our DFT code, in which at least one calculation stopped for want of memory: 1,554 s on 32 vCPUs (Intel Xeon).", "r²SCAN with spin–orbit coupling Fermi sheets at 295 K, for the sum over their triangles, in our DFT code (14 atoms): 2,434 s on 32 vCPUs (AMD EPYC)."]}